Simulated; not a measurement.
{"formula": "Rb2PdO2", "space_group": "Immm", "property": "refractive index and optical absorption", "method": {"name": "r²SCAN by independent particles, moved to HSE06's gap, without excitons, local fields, phonons or spin–orbit coupling", "program": "dft", "known_error": "In our tests on 54 crystals with direct gaps over 1.2 eV, it missed the refractive index measured below the gap by 3% on average, while Abbe numbers were about a quarter too high, and absorption near the edge was often only half the measured."}, "notes": ["If this gap lies between the filled and the empty d levels of Pd, excitations within that shell can absorb light far below it.", "The onsets share the error of HSE06's gap. We have no test on such crystals, and in our tests on nine compounds of Pd, Pt or Ir without moments, none an oxide, fluoride or chloride, HSE06 missed the measured gap by 0.3 eV on average, either way.", "Coordinates of k are in the reciprocal axes of the conventional cell.", "The remaining notes are on the crystal's structure and ground state.", "In our tests on compounds of Rh, Ir, Pd, Pt or Au with oxygen or a halogen, the gap in r²SCAN was typically 30 to 50% narrower than HSE06's, which may itself be too wide."], "caution": "Some of these results are doubtful; see the notes after them.", "values": {"refractive_index_at_long_wavelengths": 2.01, "electronic_permittivity": 4.04, "refractive_index_at_589_nm": 2.07, "refractive_index_at_589_nm_by_polarisation": {"along a": 2.24, "along b": 2.04, "along c": 1.92}, "birefringence_at_long_wavelengths": 0.276, "birefringence_at_589_nm": 0.324, "abbe_number": 22, "onset_of_direct_absorption_at_1_per_μm_eV": 3.95, "onset_above_band_gap_eV": 0.94, "onset_of_direct_absorption_at_10_per_μm_eV": 4.04, "direct_absorption_at_589_nm_per_μm": 0, "efficiency_of_an_ideal_solar_cell_0.5_μm_thick_by_direct_absorption_percent": 0.4}, "structure": {"cell": {"a": 3.198, "b": 6.205, "c": 9.015}, "sites": [["Rb", "4i", 0, 0, 0.322], ["Pd", "2b", 0, 0.5, 0.5], ["O", "4g", 0, 0.2128, 0]], "relaxed_in": "r²SCAN", "starting_structure": "a calculated one, made by putting other elements into a structure from the Materials Project or the Crystallography Open Database and relaxing it with the learned potential PET-OMat"}, "ground_state": {"method": "r²SCAN", "program": "dft", "energy_above_hull_meV_per_atom": 0, "magnetic_order": "none"}, "notes_on_the_results": {"notes": ["Every transition is moved up by 1.49 eV, which makes the least direct gap 3.24 eV, as in HSE06. The band gap in HSE06 is 3.01 eV, and without phonons nothing is absorbed between the two.", "The transition across r²SCAN's least direct gap, at the zone-boundary point k = (0.5, 0.5, 0.5), is forbidden or nearly so: its Kane energy 2|p|²/m is under 0.01 eV. The first transition at that point whose mean Kane energy is 1 eV or more lies 2.94 eV higher.", "Direct absorption that is under 1 per μm, but can still matter in a thick piece, begins at the least direct gap of 3.24 eV.", "Some polarisation reaches 1 per μm at 3.28 eV, but from 3.33 to 3.94 eV none does, and only at 4.12 eV do they all. By axis, it is first reached at 3.28 eV along a, 3.94 eV along b and 4.12 eV along c. In between, the strongest absorption falls back to 0.06 per μm, at 3.50 eV.", "Up to 10 eV, the mean ε₂, smoothed by 0.1 eV, has peaks of 1.2 at 4.2 eV, 7.7 at 5.4 eV and 5.3 at 7.0 eV.", "Sunlight (AM1.5G) offers 1.8 mA/cm² above the band gap of 3.01 eV, of which a film 500 nm thick on a mirror, with no reflection at its front, absorbs 0.2 by direct transitions. With only the radiative loss of a perfect absorber with that gap, a film's efficiency would be 0.4%.", "A weaker band lies below the main absorption, and the onset at 1 per μm may be either's."]}, "run_times": {"this_property": ["HSE06 single point (5 atoms, 128 k-points): 8 s on 16 vCPUs (AMD EPYC).", "r²SCAN single point with independent-particle optics (5 atoms, 189 k-points, 48 bands, k·p interpolation between the k-points): 27 s on 4 vCPUs (Intel Xeon).", "r²SCAN single point with independent-particle optics (5 atoms, 189 k-points, 1 k-point for the optics, 14 empty bands): 8 s on 4 vCPUs (Intel Xeon).", "Together these used 4.5 vCPU-minutes."]}}